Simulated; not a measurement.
{"formula": "Cu2Au2In", "space_group": "C2/m", "property": "Bader charges", "method": {"name": "r²SCAN, with Bader's analysis of the density", "program": "our DFT code", "known_error": "In our tests on over 100 crystals, our DFT code's and VASP's mean charges of an element differed by 0.01 e in the median, and by about 0.3 e at most, in perchlorates, where our DFT code's match a calculation with all the electrons."}, "notes": ["A Bader charge is not an oxidation state: in a salt it's usually smaller, and in an alloy it also counts how the atoms share the space.", "Our own script averages the atoms' charges, and gives any maximum of the density on a bond between two like atoms of a non-metal or metalloid to those atoms.", "Electrons between the atoms, as in an electride, count as an atom's unless the density has a maximum there.", "The values leave out spin–orbit coupling."], "values": {"mean_charges_e": {"Cu": 0.19, "Au": -0.56, "In": 0.74}, "mean_basin_volumes_Å3": {"Cu": 12.4, "Au": 19.6, "In": 15.5}}, "structure": {"cell": {"a": 9.003, "b": 3.996, "c": 6.239, "beta": 134.88}, "sites": [["Cu", "4i", 0.4012, 0, 0.2123], ["Au", "4i", 0.2018, 0, 0.6188], ["In", "2a", 0, 0, 0]], "relaxed_in": "r²SCAN", "starting_structure": "a calculated one from the Alexandria database"}, "ground_state": {"method": "r²SCAN", "program": "our DFT code", "energy_above_hull_meV_per_atom": 65, "magnetic_order": "none"}, "run_times": {"this_property": ["Our DFT code, r²SCAN single point with Bader charges (5 atoms, 1,215 k-points): 39 s on 4 vCPUs (AMD EPYC)."]}}